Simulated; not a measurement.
{"material": "amorphous Hf₅₇Ti₂₃Mg₂₀ oxide", "nominal_atomic_percent": {"Hf": 20.36, "Mg": 7.14, "O": 64.29, "Ti": 8.21}, "how_its_cells_were_made": "The learned potential PET-MAD-S 1.6 cooled 6 melts of about 98 atoms (starting temperature 4200 to 4500 K) at 93 to 98 K/ps, with its pressure corrected to DFT's, to 45% of their starting temperature, and then to 300 K in a few ps. VASP, in r²SCAN+rVV10 without spin, then relaxed each glass's atoms and volume at 0 K. Springs kept the hot anions from pairing. So fast a quench leaves more disorder than a real glass has, and the composition may really crystallise or unmix.", "cells": 6, "density": {"method": "The volume that VASP's r²SCAN+rVV10 gave after the learned potential's quench.", "known_error": "It was 4% from the measured density (root mean square) in 45 oxide glasses and dense films.", "g_per_cm3": 7.29}, "thermal_conductivity": {"method": "Calculated by the harmonic theory of Allen and Feldman, in r²SCAN+rVV10 without spin, by our plane-wave PAW DFT code. That relaxed each cell's atoms again at its volume, to 0.003 eV/Å, and found its force constants by perturbation theory, at 500 eV and Γ. They were interpolated to 4×4×4 wavevectors, with the long-ranged forces of the Born charges. A mode's diffusivity sums its couplings to the others by the heat flux, and we gave that sum's delta function a Gaussian's standard deviation of 1.2 meV, which is four spacings of the lower half of the modes. The modes have Bose–Einstein statistics, and the structure is frozen at every temperature. Anharmonicity, the long free paths of sound waves, any electrons' heat and a film's interfaces are left out.", "known_error": "It usually reads low, and it failed its check on films. For about 55 bulk oxide glasses at room temperature, it gave a median 0.8 of the measured value, and 0.65 to 1.1 for eight in ten. About a quarter of those were measured as diffusivities, which we multiplied by our own heat capacities. For 19 oxide and nitride films the median was 0.8 too, but that range was 0.5 to 1.6, and it predicted the changes between one laboratory's films no better than assuming none. In–Zn and In–Ga–Zn oxides read 0.45 to 0.75, and no oxide of Hf or Zr could be checked. Other temperatures are nearly unchecked, and the cold values can be much lower still, as Si₃N₄'s was at 100 K.", "numerical_tests": "In tests on three to fourteen oxide cells each, other k-points, a higher cutoff or HSE06 moved the value at 300 K by under 2%. Twice the atoms moved Al₂O₃'s by 2%, and SiO₂'s by −1 ± 8%. VASP's force constants, with our own sum, agreed within 3% in two cells.", "at_300_k_w_per_m_k": 0.869, "its_standard_error_over_the_cells": 0.02, "by_cell_at_300_k_w_per_m_k": {"1": 0.929, "2": 0.94, "3": 0.866, "4": 0.804, "5": 0.829, "6": 0.847}, "thermal_diffusivity_at_300_k_mm2_per_s": 0.336, "by_temperature_w_per_m_k": {"100 K": 0.397, "150 K": 0.569, "200 K": 0.701, "250 K": 0.799, "300 K": 0.869, "400 K": 0.958, "500 K": 1.01, "600 K": 1.04}}, "minimum_thermal_conductivity": {"method": "Cahill and Pohl's formula, for comparison, with the speeds of sound from Voigt's averages of VASP's r²SCAN+rVV10 elastic constants. For those a learned potential proposed how the ions follow a strain.", "known_error": "For about 75 oxides and nitrides, the value at 300 K was a median 1.0 times the measured one, and 0.7 to 1.6 for eight in ten. Such cells' Young's moduli average about a fifth under the measured ones, so the speeds are probably a tenth low.", "longitudinal_and_transverse_speeds_km_per_s": [5.08, 2.66], "at_300_k_w_per_m_k": 0.98, "at_high_temperature_w_per_m_k": 1.1}, "thermodynamics": {"method": "Our harmonic sums over the same r²SCAN+rVV10 modes of our DFT code, at constant volume.", "known_error": "They weren't checked against measurements. They leave out anharmonicity, expansion, the glass transition and the configurational entropy.", "heat_capacity_j_per_g_k": {"100 K": 0.139, "150 K": 0.215, "200 K": 0.276, "250 K": 0.322, "300 K": 0.355, "400 K": 0.398, "500 K": 0.423, "600 K": 0.438}, "vibrational_entropy_at_300_k_j_per_k_and_mole_of_atoms": 19.0, "zero_point_energy_mev_per_atom": 70.3}, "vibrations": {"method": "Our sums over the same harmonic r²SCAN+rVV10 modes and Allen–Feldman diffusivities of our DFT code, with the cells pooled. A participation ratio is 1 where all atoms share a mode's energy equally.", "known_error": "They weren't checked against measurements. In four cells of various glasses, VASP's wavenumbers agreed within about 5 cm⁻¹ (root mean square). So small a cell describes the lowest band poorly, and overstates a localised mode's participation ratio.", "columns": ["per cent of the modes", "their mean diffusivity in mm²/s", "per cent of the conductivity at 300 K", "their mean participation ratio at Γ", "per cent of the infrared intensity at Γ, by the Born charges of every cell"], "by_wavenumber_per_cm": {"0 to 50": [1.4, 0.934, 5.2, 0.15, 0.1], "50 to 100": [6.9, 0.486, 13.2, 0.2, 0.6], "100 to 150": [8.8, 0.366, 12.5, 0.24, 1.5], "150 to 200": [8.2, 0.324, 10.0, 0.34, 3.2], "200 to 250": [7.9, 0.301, 8.6, 0.38, 5.8], "250 to 300": [7.7, 0.316, 8.4, 0.39, 8.7], "300 to 350": [7.7, 0.312, 7.8, 0.39, 9.9], "350 to 400": [7.6, 0.295, 6.9, 0.38, 12.6], "400 to 450": [7.5, 0.31, 6.7, 0.37, 13.0], "450 to 500": [7.4, 0.291, 5.7, 0.35, 9.6], "500 to 550": [6.6, 0.27, 4.3, 0.31, 9.2], "550 to 600": [5.6, 0.271, 3.4, 0.29, 8.3], "600 to 650": [4.4, 0.286, 2.5, 0.27, 6.0], "650 to 700": [3.4, 0.291, 1.7, 0.29, 3.5], "700 to 750": [3.1, 0.3, 1.5, 0.26, 2.8], "750 to 800": [2.8, 0.26, 1.0, 0.2, 2.3], "800 to 850": [2.1, 0.176, 0.5, 0.12, 1.6], "850 to 900": [0.8, 0.129, 0.1, 0.06, 1.2], "900 to 950": [0.1, 0.122, 0.0, 0.03, 0.2]}}, "dielectric_response": {"method": "Perturbation theory in r²SCAN+rVV10 by our DFT code, on a shifted 2×2×2 mesh, with the ions' part from the harmonic modes at Γ. One soft mode can dominate that part in a cell, so these are medians over every cell.", "known_error": "These weren't themselves checked against measurements. In 356 oxide cells both constants were a median 2% above those of a method in VASP, whose static constant erred by about 25% against measured oxides. That one was 1.6 to 1.8 times too high for five of nine films with much La or Zr, and only 0.4 to 0.6 of the four highest measured constants, those of Nb₂O₅, SrTa₂O₆, LaLuO₃ and a bismuth borate.", "electronic_dielectric_constant": 4.31, "static_dielectric_constant": 18.5, "mean_born_charges_e": {"Hf": 5.01, "Mg": 2.22, "O": -2.42, "Ti": 4.59}}, "run_times": ["r²SCAN+rVV10 relaxation, perturbation theory with a field and Allen–Feldman sums in our DFT code, 6 runs (98 atoms): 590 to 891 s each on 16 vCPUs (AMD EPYC, Intel Xeon)."]}